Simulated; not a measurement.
{"subject": "Segregation of S to the coincidence interface of Ru(0001) with TiN(001)", "series": ["Guests at the coincidence interface of Ru(0001) with TiN(001), in which the guest changes", "S at the interfaces of Ru (hcp), in which the other material or the faces that meet changes"], "method": "Plane-wave PAW r²SCAN, at a cutoff of 510 eV, with no spin–orbit coupling, zero-point energy or entropy. The periodic cell has 184 sites and one guest for every 1.01 nm² of the interface, 9.8 Å from its images. Its size is fixed, and its second interface, whose atoms are held, is 12.9 Å away across the Ru. The learned potential PET-MAD proposed forms at the interface from 112 starts. r²SCAN relaxed 9 of those forms, mostly the likeliest to be lowest. The perfect crystal, in a cell of 96 sites, was searched likewise. The starts had the guest both on sites and in holes, and an atom that it replaces goes to the perfect crystal. A guest beside a vacancy wasn't tried, and a large one may lie lower there. Nor was it tried on the sites of the TiN or inside that, where it may lie lower. Relaxations ran to 0.015 eV/Å, looser than the program's default, on 4 k-points with a Gaussian smearing of 0.25 eV. Each energy is a single point on 26 k-points, at a smearing of 0.15 eV, with a search for lower electronic states, extrapolated to no smearing. In those the program solves a few k-points and interpolates to the rest, which isn't its default, and the search's trials take a coarser mesh. The other cells' meshes are about as dense. The other methods are such single points on r²SCAN's lowest structures, scaled to their own volume of Ru: PBEsol (480 eV, lengths × 0.9954) and RPBE (480 eV, lengths × 1.0116). Neighbours are an element's atoms up to 1.25 times as far as its nearest. A segregation energy is a form's energy less that of the guest's lowest form in the perfect crystal, so a negative one means that the interface binds it. Whether the guest would dissolve or precipitate isn't tested.", "known_errors": "In our tests on 6 cases at interfaces, twice the area moved the lowest segregation energy by 0.04 eV on average (8% of the mean size, and at most 0.11 eV), and the change in the work of separation by 0.07 eV on average (8% of the mean size, and at most 0.18 eV). Harder searches on other potentials found a form over 0.05 eV lower, in the bulk or at the interface, in none of 20 random cases, and on the faces in 4 of 20. None of those tests had a compound wire or SiO2. ", "lab_check": "Too few measurements could be compared to pass or fail our segregation energies at interfaces. Against the only one, a loosely measured enthalpy at Al's interface with Al₂O₃, r²SCAN bound the guest too weakly, by 57% of the measured size.", "clean_interface": {"method": "r²SCAN", "surface_cells_of_wire_and_partner": [16, 11], "angle_between_their_shortest_lattice_vectors_deg": 4.3, "wire_strain_percent": 0, "partner_principal_strains_percent": [3.1, -0.2], "wire_thickness_A": 12.9, "partner_thickness_A": 8.6, "wire_atoms_in_a_full_layer": 16, "wire_atoms_added_at_the_interface": 0, "wires_outer_layers": [{"atoms": 16, "spacing_from_the_partners_first_layer_A": 2.24}], "pairs_across_the_interface": {"Ru-N": {"shortest_A": 2.16, "within_2.6_A": {"pairs_per_nm2": 9.9, "mean_A": 2.26}}, "Ru-Ti": {"shortest_A": 2.44, "within_3.67_A": {"pairs_per_nm2": 48.4, "mean_A": 3.01}}}, "work_of_separation_J_m2": 2.11, "work_of_parting_one_layer_within_the_wire_J_m2": 4.99, "found_by": "learned potentials' searches over translations and the number of the wire's atoms, with the lowest forms relaxed in r²SCAN. The orientation and termination were chosen, and the interface was kept sharp."}, "in_the_perfect_crystal": [{"form": "in place of Ru", "r²SCAN": {"site_without_the_guest": {"neighbours": "12 Ru at a mean 2.67 Å", "Voronoi_volume_A3": 13.5}, "guest_off_that_site_A": 0.47, "guest_to_neighbours_A": {"Ru": [2.36, 2.37, 2.53, 2.53, 2.54, 2.54, 2.8, 2.81]}, "guest_Voronoi_volume_A3": 13.7, "largest_move_of_the_host_A": 0.06, "guest_Bader_charge_e": -0.56}}], "at_the_interface": [{"form": "in place of Ru, 1.4 Å from the plane", "such_places_per_nm2": 0.99, "r²SCAN": {"site_without_the_guest": {"neighbours": "1 Ti at a mean 2.45 Å, 9 Ru at a mean 2.61 Å and 4 N at a mean 3.31 Å", "Voronoi_volume_A3": 13.2}, "guest_to_neighbours_A": {"Ru": [2.34, 2.38, 2.38, 2.62, 2.74, 2.76, 2.76, 2.8, 2.8], "Ti": [2.62]}, "guest_Voronoi_volume_A3": 13.5, "largest_move_of_the_host_A": 0.1, "guest_Bader_charge_e": -0.76, "segregation_energy_eV": -2.49}}, {"form": "in place of Ru, 1.4 Å from the plane", "such_places_per_nm2": 0.99, "r²SCAN": {"site_without_the_guest": {"neighbours": "1 Ti at a mean 2.44 Å, 9 Ru at a mean 2.61 Å and 4 N at a mean 3.31 Å", "Voronoi_volume_A3": 13.2}, "guest_to_neighbours_A": {"Ru": [2.35, 2.38, 2.39, 2.55, 2.67, 2.69, 2.76, 2.82, 2.91], "Ti": [2.66]}, "guest_Voronoi_volume_A3": 13.5, "largest_move_of_the_host_A": 0.13, "guest_Bader_charge_e": -0.75, "segregation_energy_eV": -2.48}}, {"form": "in place of Ru, 1.1 Å from the plane", "such_places_per_nm2": 0.99, "r²SCAN": {"site_without_the_guest": {"neighbours": "9 Ru at a mean 2.69 Å, 2 N at a mean 2.80 Å and 2 Ti at a mean 2.73 Å", "Voronoi_volume_A3": 13.6}, "guest_off_that_site_A": 0.39, "guest_to_neighbours_A": {"Ru": [2.28, 2.36, 2.39, 2.48, 2.69, 2.82], "Ti": [2.98, 3.0], "N": [3.05, 3.14]}, "guest_Voronoi_volume_A3": 13.8, "largest_move_of_the_host_A": 0.15, "guest_Bader_charge_e": -0.63, "segregation_energy_eV": -2.36}}, {"form": "in place of Ru, 1.1 Å from the plane", "such_places_per_nm2": 0.99, "r²SCAN": {"site_without_the_guest": {"neighbours": "9 Ru at a mean 2.69 Å, 2 N at a mean 2.80 Å and 2 Ti at a mean 2.72 Å", "Voronoi_volume_A3": 13.6}, "guest_off_that_site_A": 0.39, "guest_to_neighbours_A": {"Ru": [2.27, 2.38, 2.39, 2.54, 2.72, 2.79], "Ti": [2.85, 3.1], "N": [3.05, 3.13]}, "guest_Voronoi_volume_A3": 13.9, "largest_move_of_the_host_A": 0.14, "guest_Bader_charge_e": -0.64, "segregation_energy_eV": -2.36}}, {"form": "in place of Ru, 1.3 Å from the plane", "such_places_per_nm2": 0.99, "r²SCAN": {"site_without_the_guest": {"neighbours": "9 Ru at a mean 2.63 Å, 1 Ti at a mean 2.51 Å and 3 N at a mean 3.18 Å", "Voronoi_volume_A3": 13.4}, "guest_to_neighbours_A": {"Ru": [2.35, 2.35, 2.45, 2.52, 2.61, 2.7, 2.78, 2.78], "Ti": [2.62], "N": [3.1, 3.38, 3.39, 3.69]}, "guest_Voronoi_volume_A3": 13.3, "largest_move_of_the_host_A": 0.27, "guest_Bader_charge_e": -0.73, "segregation_energy_eV": -2.35}}, {"form": "in place of Ru, 1.3 Å from the plane", "such_places_per_nm2": 0.99, "r²SCAN": {"site_without_the_guest": {"neighbours": "1 Ti at a mean 2.52 Å, 9 Ru at a mean 2.63 Å and 3 N at a mean 3.14 Å", "Voronoi_volume_A3": 13.4}, "guest_to_neighbours_A": {"Ru": [2.33, 2.38, 2.41, 2.6, 2.65, 2.73, 2.75, 2.83, 2.87], "Ti": [2.59], "N": [3.07, 3.37, 3.46, 3.76]}, "guest_Voronoi_volume_A3": 13.3, "largest_move_of_the_host_A": 0.17, "guest_Bader_charge_e": -0.73, "segregation_energy_eV": -2.25}}, {"form": "in place of Ru, 3.4 Å from the plane (the tightest site)", "such_places_per_nm2": 0.99, "r²SCAN": {"site_without_the_guest": {"neighbours": "12 Ru at a mean 2.65 Å", "Voronoi_volume_A3": 13.1}, "guest_off_that_site_A": 0.33, "guest_to_neighbours_A": {"Ru": [2.29, 2.41, 2.47, 2.51, 2.58, 2.59, 2.65, 2.79, 2.83]}, "guest_Voronoi_volume_A3": 13.0, "largest_move_of_the_host_A": 0.2, "guest_Bader_charge_e": -0.58, "segregation_energy_eV": -1.1}}, {"form": "in place of Ru, 3.2 Å from the plane (the roomiest site)", "such_places_per_nm2": 0.99, "r²SCAN": {"site_without_the_guest": {"neighbours": "12 Ru at a mean 2.69 Å", "Voronoi_volume_A3": 13.9}, "guest_off_that_site_A": 0.58, "guest_to_neighbours_A": {"Ru": [2.23, 2.31, 2.32, 2.36, 2.38, 2.71]}, "guest_Voronoi_volume_A3": 12.7, "largest_move_of_the_host_A": 0.98, "guest_Bader_charge_e": -0.54, "segregation_energy_eV": -0.69}}], "lowest_form": {"segregation_energy_eV": {"r²SCAN": -2.49, "PBEsol": -2.45, "RPBE": -2.28}, "agreement": "The methods agree on the sign. In r²SCAN, PBEsol and RPBE the interface binds the guest. They span 0.21 eV, or 8% of the largest."}, "cohesion": {"method": "The cell is parted between its two materials by 13 Å of vacuum, with a dipole correction, and relaxed. The change in the work of separation is the guest's energy on the faces less that in its lowest form at the interface (Rice and Wang's measure), so a positive one strengthens it and a negative one embrittles it. This is ideal brittle parting, with no plasticity, and it matters only as far as the guest gathers there. r²SCAN relaxed 4 of the potential's forms on the faces. The two materials stay joined at the cell's second interface.", "lab_check": "This sort missed its lab check, of the sign of a guest's effect on adhesion. With the guest in the lowest form that counted on either face, r²SCAN (in some cases r²SCAN+rVV10) had the right sign in 12 of 13 cases where it lowers a measured adhesion, and in 6 of 11 where it raises one (3 of 11 before we found values on oxides' faces unsound, and stopped counting them). With the guest kept on the wire's face those were 9 of 13 and 9 of 11. Most of the measurements are loose, and a bare face can be far more reactive than a real one.", "with_the_guest_on_the_face_of_the_wire": {"form": "added, 1.6 Å beyond the outermost plane of the face of Ru", "r²SCAN": {"guest_to_neighbours_A": {"Ru": [2.3, 2.3, 2.3]}, "largest_move_of_the_host_A": 0.13, "guest_Bader_charge_e": -0.51, "change_in_work_function_eV": 0.05, "segregation_energy_eV": -4.84}, "change_in_work_of_separation_eV_per_guest": {"r²SCAN": -2.36, "PBEsol": -2.17, "RPBE": -2.3}, "at_this_coverage": {"r²SCAN": {"J_m2": -0.37, "percent_of_the_clean_work": -17.7}}, "agreement": "The methods agree on the sign. In r²SCAN, PBEsol and RPBE it lowers the work of separation of the interface. They span 0.19 eV, or 8% of the largest."}, "with_the_guest_on_the_face_of_the_other_material": {"form": "added, 2.5 Å beyond the outermost plane of the face of TiN", "r²SCAN": {"guest_to_neighbours_A": {"Ti": [2.13]}, "largest_move_of_the_host_A": 0.58, "guest_Bader_charge_e": -0.9, "change_in_work_function_eV": 1.4, "segregation_energy_eV": -2.87}, "change_in_work_of_separation_eV_per_guest": {"r²SCAN": -0.38, "PBEsol": 0.37, "RPBE": -0.43}, "at_this_coverage": {"r²SCAN": {"J_m2": -0.06, "percent_of_the_clean_work": -2.8}}, "agreement": "The methods disagree on the sign. In r²SCAN and RPBE it lowers the work of this parting, which isn't the easiest. In PBEsol it raises the work of this parting, which isn't the easiest. They span 0.80 eV, or 186% of the largest."}}, "structure": {"about": "The lowest form at the interface, relaxed in r²SCAN, in Å, from the guest outwards. The interface is normal to z.", "cell": [[-2.704, 9.368, 0.0], [-10.817, 0.0, 0.0], [-0.429, -0.502, 21.452]], "atoms": "S 0.00 0.00 0.00; Ru 1.36 -0.79 -1.73; Ru -0.01 1.57 -1.79; Ru -1.40 -0.80 -1.75; Ti 0.23 -0.10 2.61; Ru 1.21 2.27 0.53; Ru -1.32 -2.37 0.40; Ru 1.31 -2.41 0.28; Ru -2.71 0.09 0.53; Ru 2.73 -0.08 0.58; Ru -1.42 2.41 0.17; N -1.95 0.33 2.62; N 0.58 2.05 2.63; N -0.22 -2.20 2.59; Ru 2.67 1.55 -1.65; N 2.29 -0.46 2.65; Ru -2.76 1.55 -1.75; Ru -0.03 -3.14 -1.81; Ru -0.02 -0.01 -3.88; Ti -2.33 -1.75 2.67; Ti -1.62 2.52 2.60; Ti 2.69 1.64 2.68; Ti 1.97 -2.70 2.65; Ru 1.31 3.89 -1.64; Ru 4.04 -0.81 -1.64; Ru -2.74 -3.10 -1.63; Ru 2.70 -3.12 -1.69; Ru -4.08 -0.76 -1.66; Ru -1.36 3.90 -1.85; Ru -4.03 -2.22 0.52; Ru 2.69 0.00 -3.82; N 0.17 -0.09 4.69; Ru 1.34 2.35 -3.84; Ru -2.74 0.00 -3.83; Ru -1.39 -2.35 -3.85; Ru 4.09 2.30 0.39; Ru 1.34 -2.34 -3.88; Ru -1.38 2.33 -3.89; Ru -4.06 2.41 0.60; Ru 4.04 -2.49 0.58; Ti -4.06 0.73 2.70; Ti 0.95 4.12 2.66; Ti -0.63 -4.27 2.61; Ti -1.92 0.36 4.74; Ti 0.54 2.02 4.73; Ti 4.37 -0.88 2.68; Ti -0.19 -2.20 4.72; Ru 2.70 4.48 0.57; Ti 2.27 -0.51 4.75; N -4.36 -1.42 2.69; Ru -2.71 -4.55 0.56; Ru 2.53 -4.68 0.42; N -3.68 2.84 2.68; Ru -5.36 0.06 0.37; Ru -2.71 4.65 0.22; N -1.13 4.62 2.63; N -2.66 -4.00 2.69; N 2.99 3.80 2.69; N -1.54 2.47 4.72; N -2.28 -1.79 4.76; N 4.72 1.19 2.78; N 4.01 -2.99 2.70; N 2.64 1.62 4.78; N 1.90 -2.64 4.73; Ru 4.02 3.90 -1.62; Ru -5.42 1.57 -1.68; Ru -4.12 3.91 -1.71; Ru 4.01 2.35 -3.80; Ru 4.04 -2.35 -3.80; Ru -4.10 -2.35 -3.80; Ru -4.09 2.35 -3.81; Ru -0.01 4.70 -3.86; Ru 1.33 -0.79 -6.00; Ru -1.38 -0.79 -5.99; Ru -0.02 1.56 -6.00; N -4.00 0.76 4.80; N 0.91 4.17 4.76; Ru 5.39 -3.16 -1.59; N -0.56 -4.35 4.73; N 4.36 -0.94 4.79; Ru 5.36 0.00 -3.82; Ru 2.67 4.68 -3.80; Ti -4.37 -1.40 4.80; Ti -3.64 2.89 4.77; Ru -2.74 4.68 -3.88; Ru 2.65 1.55 -5.98; Ti -2.65 -3.95 4.78; Ru -2.73 1.56 -5.98; Ru -0.02 -3.13 -6.01; Ti 0.18 -0.10 6.81; Ti 3.00 3.78 4.80; Ti 4.73 1.19 4.83; Ti 1.53 -4.78 4.74; Ti 4.00 -3.04 4.78; N -1.91 0.34 6.85; Ti -5.73 3.26 2.72; N 0.55 2.03 6.85; N -0.19 -2.21 6.84; Ru 4.00 -0.80 -5.97; Ru -4.08 -0.77 -5.91; Ru -2.73 -3.11 -5.93; N 2.27 -0.53 6.86; Ru 1.31 3.90 -6.00; Ru 2.67 -3.13 -6.01; Ru -1.37 3.91 -6.02; Ti -1.54 2.49 6.83; Ti -2.28 -1.78 6.87; Ti 6.06 -3.49 2.69; Ti 2.63 1.60 6.88; Ti 1.90 -2.68 6.84; Ti -4.00 0.73 6.91; Ti 0.92 4.13 6.86; Ti -0.56 -4.31 6.85; Ru -0.04 -0.02 -8.13; Ru -5.46 4.69 -3.80; Ru 4.01 3.90 -5.92; N -5.73 3.31 4.79; Ru -5.45 1.58 -5.92; Ru -4.08 3.91 -5.96; Ti 4.36 -0.92 6.92; N -3.63 2.90 6.88; N -4.37 -1.37 6.92; N -2.65 -3.92 6.90; N 3.01 3.74 6.91; N 4.73 1.18 6.94; N 1.53 -4.77 6.85; N 6.08 -3.50 4.79; Ru -2.71 0.01 -8.06; N 3.99 -3.08 6.88; Ru -1.35 -2.35 -8.11; Ru 2.67 0.01 -8.14; Ru 5.35 -3.14 -5.95; Ru -1.39 2.32 -8.17; Ru 1.32 2.37 -8.16; Ru 1.32 -2.34 -8.19; N 0.18 -0.09 8.92; Ti -1.86 0.37 8.94; Ti 0.55 1.98 8.95; Ti -0.18 -2.17 8.93; Ti 2.23 -0.56 8.96; Ru 3.99 2.34 -8.03; Ru -4.10 -2.33 -7.98; Ru -4.06 2.36 -8.03; Ru 4.03 -2.34 -8.15; N -2.24 -1.75 8.97; N -1.55 2.53 8.95; N 2.60 1.55 8.97; Ru -0.04 4.71 -8.22; Ti -5.72 3.30 6.90; N 1.91 -2.71 8.95; Ru 5.34 0.00 -7.98; Ru 2.65 4.69 -8.12; Ru -2.72 4.66 -8.18; Ti 6.08 -3.48 6.90; N -3.94 0.79 9.00; N 0.90 4.08 8.95; N -0.55 -4.28 8.95; N 4.30 -0.98 9.00; Ti -3.58 2.87 8.97; Ti -4.30 -1.43 9.06; Ti -2.58 -3.99 9.01; Ti 2.95 3.80 9.01; Ti 1.54 -4.78 8.94; Ti 4.65 1.23 9.06; Ti 3.94 -3.05 8.97; Ru 1.24 -0.76 -10.21; Ru -0.08 1.50 -10.21; Ru -1.44 -0.84 -10.39; Ru -5.44 4.70 -7.99; Ru -4.12 -0.77 -9.97; Ru -2.84 1.51 -10.36; Ru 2.70 1.65 -10.38; Ru -2.77 -3.13 -10.03; Ru -0.06 -3.22 -10.38; Ru 2.63 -2.97 -10.35; Ru -1.41 3.77 -10.35; Ru 4.13 -0.72 -10.34; N -5.69 3.32 9.02; Ru 1.31 4.05 -10.39; N 6.04 -3.52 9.03; Ru -5.44 1.56 -9.97; Ru 4.07 3.91 -10.06; Ru -4.19 3.87 -10.19; Ru 5.52 -3.10 -10.24"}, "run_times": ["relaxations with the learned potential PET-MAD, which propose the guest's sites, 3 runs (96 to 184 atoms): 98 to 599 s each on 16 vCPUs (AMD EPYC, Intel Xeon).", "r²SCAN relaxation, 3 runs (96 to 97 atoms): 80 to 808 s each on 8 vCPUs (AMD EPYC, Intel Xeon).", "r²SCAN single point, with a search for lower electronic states, in the DFT code, 2 runs (96 atoms): 664 to 815 s each on 8 vCPUs (AMD EPYC).", "PBEsol stresses of the perfect crystal, for its lattice, in the DFT code (2 atoms): 13 s on 16 vCPUs (AMD EPYC).", "PBEsol single point, with a search for lower electronic states, in the DFT code, 2 runs (96 atoms): 564 to 578 s each on 8 vCPUs (AMD EPYC).", "RPBE stresses of the perfect crystal, for its lattice, in the DFT code (2 atoms): 13 s on 16 vCPUs (AMD EPYC).", "RPBE single point, with a search for lower electronic states, in the DFT code, 2 runs (96 atoms): 588 to 739 s each on 8 vCPUs (AMD EPYC).", "r²SCAN relaxation, 13 runs (184 to 185 atoms): 270 to 590 s each on 16 vCPUs (AMD EPYC, Intel Xeon, Intel Xeon 6975P-C).", "r²SCAN single point, with a search for lower electronic states, in the DFT code, 9 runs (184 atoms): 1,205 to 2,436 s each on 16 vCPUs (AMD EPYC, AMD EPYC 9755, Intel Xeon).", "PBEsol single point, with a search for lower electronic states, in the DFT code (184 atoms): 30 s on one H100.", "PBEsol single point, with a search for lower electronic states, in the DFT code, 2 runs (184 atoms): 29 to 40 s each on one H200.", "RPBE single point, with a search for lower electronic states, in the DFT code, 4 runs (184 to 185 atoms): 33 to 52 s each on one H100.", "RPBE single point, with a search for lower electronic states, in the DFT code, 2 runs (184 atoms): 37 to 39 s each on one H200.", "r²SCAN relaxation (184 atoms): 20 s on one H200.", "r²SCAN relaxation, 6 runs (184 to 185 atoms): 22 to 37 s each on one H100.", "r²SCAN single point, with a search for lower electronic states, in the DFT code (184 atoms): 73 s on one H200.", "r²SCAN single point, with a search for lower electronic states, in the DFT code, 3 runs (184 to 185 atoms): 83 to 90 s each on one H100.", "PBEsol single point, with a search for lower electronic states, in the DFT code, 3 runs (184 to 185 atoms): 1,285 to 4,270 s each on 16 vCPUs (AMD EPYC 9755, Intel Xeon 6975P-C, Intel Xeon Platinum 8175M).", "RPBE single point, with a search for lower electronic states, in the DFT code, in which at least one calculation stopped for want of memory, 3 runs: 132 to 259 s each on 16 vCPUs (AMD EPYC, AMD EPYC 9755)."]}